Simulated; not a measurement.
{"formula": "C21H16NOP", "space_group": "P-1", "property": "effective masses", "method": {"name": "r²SCAN+rVV10 without spin–orbit coupling or phonons, as the bare bands' conductivity masses, averaged over each edge's carriers at 300 K", "program": "The DFT code and BoltzTraP2 26.3.1"}, "notes": ["A carrier's mass is the harmonic mean over directions.", "The distance to the next band is the least at one k-point, among the states within 0.1 eV of the edge.", "A density-of-states mass gives the effective density of states at 300 K, and can lie under the conductivity mass where a band isn't parabolic.", "Values are capped at 50 mₑ. A heavier mass is only rough, and the interpolation's noise can make it far too light.", "Coordinates of k are in the reciprocal axes of the conventional cell.", "The remaining notes are on the crystal's structure and ground state.", "In a crystal of molecules, the gap in r²SCAN+rVV10 was typically 35 to 45% narrower than by G₀W₀ in our tests."], "values": {"electron_mass_mₑ": 26, "electron_masses_by_direction_mₑ": {"at 3° from a": 12, "at 6° from b": 44, "at 3° from the normal to the ab plane": "over 50"}, "electron_density_of_states_mass_mₑ": 11, "effective_density_of_conduction_states_at_300_K_per_cm3": 9.2e+20, "conduction_bottom_at": "near k = (0.05, 0.14, 0.21)", "distance_to_the_next_conduction_band_eV": 0.08, "hole_mass_mₑ": 9.7, "hole_masses_by_direction_mₑ": {"at 14° from [11−1]": 7.2, "at 14° from a": 8.8, "at 14° from [011]": 18}, "hole_density_of_states_mass_mₑ": 7.2, "effective_density_of_valence_states_at_300_K_per_cm3": 4.8e+20, "valence_top_at": "zone-boundary point k = (0.5, 0, 0)", "distance_to_the_next_valence_band_eV": 0.06}, "structure": {"cell": {"a": 9.019, "b": 9.707, "c": 10.463, "alpha": 116.76, "beta": 94.25, "gamma": 95.57}, "sites": [["C", "2i", 0.0286, 0.4472, 0.2767], ["C", "2i", 0.0417, 0.5783, 0.2561], ["C", "2i", 0.0686, 0.3224, 0.7059], ["C", "2i", 0.0942, 0.5899, 0.6642], ["C", "2i", 0.1152, 0.7245, 0.6418], ["C", "2i", 0.1295, 0.8644, 0.2189], ["C", "2i", 0.1655, 0.7831, 0.0788], ["C", "2i", 0.1785, 0.223, 0.9077], ["C", "2i", 0.1896, 0.355, 0.644], ["C", "2i", 0.1851, 0.1224, 0.9701], ["C", "2i", 0.2029, 0.4879, 0.623], ["C", "2i", 0.2353, 0.7539, 0.5826], ["C", "2i", 0.2453, 0.953, 0.3319], ["C", "2i", 0.2692, 0.3685, 0.9757], ["C", "2i", 0.279, 0.1669, 0.0976], ["C", "2i", 0.3144, 0.7888, 0.053], ["C", "2i", 0.3458, 0.6491, 0.539], ["C", "2i", 0.3643, 0.4126, 0.103], ["C", "2i", 0.3693, 0.3119, 0.164], ["C", "2i", 0.3944, 0.9574, 0.3061], ["C", "2i", 0.4293, 0.8749, 0.1665], ["H", "2i", 0.0316, 0.8032, 0.6714], ["H", "2i", 0.0771, 0.7137, -0.0099], ["H", "2i", 0.1135, 0.3706, 0.2464], ["H", "2i", 0.1377, 0.604, 0.2103], ["H", "2i", 0.1163, 0.0084, 0.9191], ["H", "2i", 0.2176, 0.0176, 0.4406], ["H", "2i", 0.251, 0.8551, 0.5641], ["H", "2i", 0.2761, 0.2798, 0.6126], ["H", "2i", 0.2653, 0.4488, 0.9301], ["H", "2i", 0.282, 0.0889, 0.1455], ["H", "2i", 0.3411, 0.7261, -0.0562], ["H", "2i", 0.403, 0.4469, 0.5368], ["H", "2i", 0.4324, 0.5269, 0.1555], ["H", "2i", 0.4418, 0.3462, 0.2637], ["H", "2i", 0.4822, 0.0288, 0.3949], ["H", "2i", 0.4549, 0.1205, 0.8545], ["P", "2i", 0.0605, 0.1487, 0.7335], ["O", "2i", 0.459, 0.6703, 0.4847], ["N", "2i", 0.3215, 0.5206, 0.5616]], "relaxed_in": "r²SCAN+rVV10", "starting_structure": "a measured one from the Crystallography Open Database"}, "ground_state": {"method": "r²SCAN+rVV10", "program": "dft", "energy_above_hull_meV_per_atom": 197, "magnetic_order": "none"}, "notes_on_the_results": {"notes": ["Electrons, whose edge lies at a point near k = (0.05, 0.14, 0.21): 12.3 mₑ at 3° from a, 43.5 at 6° from b and 99 at 3° from the normal to the ab plane, with a harmonic mean of 26.2. Their density-of-states mass, with all bands and valleys, is 11.0 mₑ. At the edge's own wavevector, the next band lies 0.23 eV higher. Among the states within 0.1 eV of the edge, that vertical distance falls to about 0.08 eV.", "The remaining notes are on the crystal's structure and ground state.", "Its volume ends 5% smaller than in the measured structure from which it began. The calculation leaves out thermal and zero-point expansion."], "on_the_method": {"known_error": "We have no test on crystals of molecules or on bands as narrow as its electrons' and holes', whose masses depend strongly on the functional, and whose real carriers often hop as small polarons."}}, "run_times": {"this_property": ["r²SCAN+rVV10 single point with band energies, 5 runs (80 atoms, 18 k-points): from 26 s (bands at 42 k-points) to 3.5 min (bands at 320 k-points) on 16 vCPUs, summing to 8.8 min.", "BoltzTraP2, band interpolation and Boltzmann transport (80 atoms, 5 bands, 255 irreducible k-points): 4 s on 4 vCPUs (AMD EPYC).", "Together these used 2.3 vCPU-hours."]}}